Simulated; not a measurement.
{"formula": "Ba2YInTe5", "space_group": "Cmc2_1", "property": "surface energy and band edges", "of": {"face": "(0 2 1)", "terminations": ["Te, with BaTe at 1.13 Å beneath it as cut", "Te, with Te at 0.30 Å and Ba at 1.38 Å beneath it as cut"]}, "method": {"name": "r²SCAN+rVV10 on a slab", "program": "dft"}, "notes": ["The cut breaks 11.4 Ba–Te (3.47 to 3.88 Å) bonds per nm², for the two new faces together.", "The slab's two sides differ, so its energy and stress are their means, and any pair of numbers is in the order of the terminations.", "The slab is bare and stoichiometric. A learned potential (PET-OMat) chose its cut.", "The values leave out spin–orbit coupling.", "The remaining notes are on the crystal's structure and ground state.", "Without spin–orbit coupling, a narrow gap in r²SCAN+rVV10 of a compound of Sb, Te, Hg or Tl can be too wide as well as too narrow.", "With spin–orbit coupling a gap in r²SCAN+rVV10 is usually too narrow, so it needn't be nearer the real one than the gap without."], "caution": "Some of these results are doubtful; see the notes after them.", "values": {"mean_surface_energy_J_per_m2": null, "ionisation_energy_eV": null, "electron_affinity_eV": null}, "structure": {"cell": {"a": 4.545, "b": 20.228, "c": 14.189}, "sites": [["Ba", "4a", 0, 0.1191, 0], ["Ba", "4a", 0, 0.1304, 0.3663], ["Y", "4a", 0, 0.2088, 0.6642], ["In", "4a", 0, 0.444, 0.249], ["Te", "4a", 0, 0.049, 0.6316], ["Te", "4a", 0, 0.2922, 0.0207], ["Te", "4a", 0, 0.3097, 0.3174], ["Te", "4a", 0, 0.3563, 0.681], ["Te", "4a", 0, 0.4956, 0.921]], "relaxed_in": "r²SCAN+rVV10", "starting_structure": "a measured one from the Crystallography Open Database", "slab": {"atoms": 54, "thickness_A": 24.7, "surface_cell": {"a": 4.54, "b": 17.57, "gamma": 82.6}}}, "ground_state": {"method": "r²SCAN+rVV10", "program": "dft", "energy_above_hull_meV_per_atom": 0, "magnetic_order": "none"}, "notes_on_the_results": {"notes": ["As cut, the slab has an electric field inside, from a polar cut or from charge that passes between its sides, and it wasn't relaxed. Another termination of this face needn't have one. Such a field tilts a slab's levels, and makes its energy depend on its thickness. So its figures are unreliable, and none is given as a value."], "on_the_method": {"known_error": "None applies, since it gives no value."}}, "run_times": {"this_property": ["The learned potential PET-OMat, first guess at the structure, which DFT may not use (18 atoms): 8 s on 4 vCPUs (AMD EPYC).", "The learned potential PET-OMat, screening and relaxations of candidate slabs, 4 runs (at most 128 atoms): from 65 s (1 face) to 7.8 min (15 faces) on 16 vCPUs (AMD EPYC), summing to 12 min.", "r²SCAN+rVV10 relaxation in a fixed cell, 6 runs (cell with vacuum): from 50 s (36 atoms, 8 k-points, 6 steps) to 11 min (144 atoms, 4 k-points, 6 steps) on 16 vCPUs, summing to 23 min.", "r²SCAN+rVV10 single point, 22 runs: from 12 s (18 atoms, 22 k-points) to 4.9 min (54 atoms, 48 k-points, cell with vacuum) on 16 vCPUs, summing to 37 min.", "r²SCAN+rVV10 single point, 2 runs (18 atoms): 38 s (20 k-points) and 51 s (30 k-points) on 4 vCPUs (AMD EPYC).", "r²SCAN+rVV10 single point with band energies, 3 runs (cell with vacuum): from 2.7 min (54 atoms, 14 k-points, bands at 18 k-points) to 21 min (144 atoms, 4 k-points, bands at 9 k-points) on 16 vCPUs, summing to 36 min.", "r²SCAN+rVV10 single point with band energies, 2 runs (18 atoms, bands at 1 k-point): 23 s (10 k-points) and 35 s (24 k-points) on 4 vCPUs (AMD EPYC).", "HSE06 single point (18 atoms, 24 k-points): 43 s on 32 vCPUs (Intel Xeon).", "HSE06 single point, 3 runs (cell with vacuum): from 3.2 min (36 atoms, 8 k-points) to 6.2 min (90 atoms, 2 k-points) on 16 vCPUs (AMD EPYC), summing to 13 min.", "Together these used 33 vCPU-hours.", "These runs were for 7 cuts of its faces together."]}}